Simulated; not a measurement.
{"formula": "Ba5Ga2Bi", "space_group": "I4/mcm", "property": "orbital make-up of the electronic states", "method": {"name": "r²SCAN, with Löwdin's projections of the states", "program": "our DFT code", "known_error": "In our tests on 61 crystals, our DFT code and VASP agreed within 0.05 eV on a centre and 1 point on a share nine times in ten, but another choice of orbitals often changes a share by 10 to 60% of itself, and typically moves a centre by 0.1 eV, or by 0.3 for an early metal's d and 0.7 for a metal's p."}, "notes": ["Our DFT code projects the states on free atoms' orbitals, made orthogonal by Löwdin's method, and our own script averages over energy, so counts and shares are approximate.", "A shell's centre is the mean energy of the middle 80% of its filled states, over all its element's atoms, and its marks are the means around their 10% and 90% points. Its count includes its share of the bonds, so a formally empty shell has one too.", "Energies are from the Fermi level, and states are counted down to −17 eV. A shell may have gaps between its marks, so its centre is a mean and needn't be a level. Weight in a distant band can pull a mark far out, and the centre too.", "Densities of states are of both spins, and are converged to about 5%, except beside narrow peaks and in dips. Those at the Fermi level are averaged over about 0.1 eV, so beside a steep edge they take in its tail.", "The rest of the states lies in shells that aren't named, such as most elements' outer s, or in no orbital, as between the atoms. Most metals' empty p shells aren't projected on, so their neighbours' counts and shares take in part of that weight.", "The empty d shell of Ba is projected on for the shares, and not for the counts.", "The d shell of Ba is wide enough to take in part of the neighbours' states, so its weight at the Fermi level can be too high.", "These states are calculated without spin–orbit coupling, which would split Ba 5p and Bi 6p."], "caution": "The crystal's structure or ground state is in some doubt; see the notes after the results.", "values": {"filled_shells": {"Ba 5p": {"electrons_per_atom": 6.0, "centre_eV": -14.43, "lower_mark_eV": -14.9, "upper_mark_eV": -14.2}, "Ga 4s": {"electrons_per_atom": 1.5, "centre_eV": -5.56, "lower_mark_eV": -6.7, "upper_mark_eV": -3.8}, "Ga 4p": {"electrons_per_atom": 3.1, "centre_eV": -1.07, "lower_mark_eV": null, "upper_mark_eV": -0.3}, "Bi 6s": {"electrons_per_atom": 1.9, "centre_eV": -10.45, "lower_mark_eV": -10.5, "upper_mark_eV": -10.4}, "Bi 6p": {"electrons_per_atom": 4.9, "centre_eV": -2.03, "lower_mark_eV": -2.5, "upper_mark_eV": -1.2}}, "states_at_the_fermi_level_per_eV_per_atom": 0.45, "mean_states_per_eV_per_atom_in_ranges_from_the_fermi_level": {"−1.5 to 0 eV": 0.73, "−0.3 to 0 eV": 0.5, "0 to 0.3 eV": 0.59, "0 to 1.5 eV": 1.08}, "shares_at_the_fermi_level_percent": {"Ba 5d": 59, "Ga 4p": 28, "Bi 6p": 2, "Ga 4s": 1, "the rest": 11}, "states_at_the_fermi_level_per_eV_per_atom_of_its_element": {"Ba 5d": 0.42, "Ga 4s": 0.018, "Ga 4p": 0.5, "Bi 6s": 0.003, "Bi 6p": 0.054}}, "structure": {"cell": {"a": 9, "c": 16.402}, "sites": [["Ba", "4c", 0, 0, 0], ["Ba", "16l", 0.1771, 0.6771, 0.1419], ["Ga", "8h", 0.3983, 0.8983, 0], ["Bi", "4a", 0, 0, 0.25]], "relaxed_in": "r²SCAN", "starting_structure": "a calculated one from the Alexandria database"}, "ground_state": {"method": "r²SCAN", "program": "our DFT code", "energy_above_hull_meV_per_atom": 0, "magnetic_order": "ferromagnetic", "kind_of_order_is_decided_in_this_method": false}, "notes_on_the_results": {"notes": ["Part of Ga 4p lies far down, among the s bands, which pull its lower mark down to −5.2 eV, so that isn't given as a value.", "Within 1.5 eV of the Fermi level the density of states, per eV and atom and averaged over about 0.1 eV, is highest (1.77) at +1.05 eV. Within 1.5 eV of the Fermi level it is lowest (0.23) at the lower end of that range.", "The remaining notes are on the crystal's structure and ground state.", "The magnetic order is undecided, since the lowest states are too close to rank with confidence. DFT often gives a metal weak moments that the real one lacks, so this one's may not be real."]}, "run_times": {"this_property": ["Our DFT code, r²SCAN single point with density of states, 2 runs (16 atoms, 5×5×5 k-mesh, 9×9×9 k-mesh for the density of states, spin-polarised): 1.9 to 2.2 min each on 16 vCPUs (AMD EPYC).", "Of these, the runs added for the analysis of the shells (methods run: r²SCAN) used 30 vCPU-minutes.", "Of these, the runs added for the analysis of the Fermi level (methods run: r²SCAN) used 35 vCPU-minutes.", "A calculation may also rest on runs that weren't added for it."]}}